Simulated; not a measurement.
{"formula": "TiMo2", "space_group": "Fmmm", "property": "optical response and colour of a metal", "method": {"name": "r²SCAN", "program": "dft", "known_error": "In our tests on 21 metals, its reflectance near 633 nm missed the measured one by 4 percentage points in the median, but by 19 to 28 in copper, TiN and AuAl₂, and in an earlier test by 38 in VN."}, "notes": ["The spectrum is that of independent particles, without local fields or spin–orbit coupling. The free electrons' damping isn't calculated, but taken as 0.1 eV. The transitions between bands are smeared by 0.1 eV, and their lifetimes, which would smooth peaks and dips, are left out.", "A reflectance is a flat surface's at normal incidence, and the colour is that of its mirror reflection in daylight. They and ε are means over polarisations. The film is free-standing and has that mean ε, and the sunlight is AM1.5G. The sphere is far smaller than the wavelength, and a value for a range is a mean over photon energy.", "The lowest plasmon is taken as the first energy at which ε₁ rises through zero with an ε₂ under 2, or under 5 if that zero is sharp. The strongest peak of energy loss can lie far higher. Over 8 eV ε₁ often grazes zero, so the plasmon can be many eV wide, and another zero could have counted. Its energy hasn't been tested against measurement."], "caution": "The crystal's structure or ground state is in some doubt; see the notes after the results.", "values": {"unscreened_plasma_energy_of_free_electrons_eV": 7.01, "least_unscreened_plasma_energy_over_polarisations_eV": 6.26, "polarisation_of_plasmon_and_onset": "along a", "lowest_plasmon_eV": 10.84, "interband_onset_eV": null, "reflectance_percent": {"450 nm": 54, "550 nm": 60, "633 nm": 62, "650 nm": 62}, "permittivity_at_633_nm": {"ε1": -4.1, "ε2": 28}, "interband_ε2": {"0.5 eV": 58, "0.75 eV": 44, "1 eV": 37, "1.25 eV": 31, "1.5 eV": 33, "2 eV": 27, "3 eV": 20, "5 eV": 16}, "plasmonic_quality_−ε1/ε2_at_633_nm": 0.15, "colour_CIELAB": {"L*": 82, "a*": 0, "b*": 4, "C*": 4}, "sunlight_absorbed_by_an_opaque_piece_percent": 34, "daylight_through_a_10_nm_film_percent": 16, "width_of_hyperbolic_range_eV": 0.0, "absorption_of_a_small_sphere_in_water_um2_per_um3": {"400 to 700 nm": 11, "700 to 1350 nm": 3.9}, "mean_interband_ε2_from_800_to_2500_nm": 39}, "structure": {"cell": {"a": 3.147, "b": 4.558, "c": 13.197}, "sites": [["Ti", "4a", 0, 0, 0], ["Mo", "8i", 0, 0, 0.3314]], "relaxed_in": "r²SCAN", "starting_structure": "a calculated one from the Alexandria database"}, "ground_state": {"method": "r²SCAN", "program": "dft", "energy_above_hull_meV_per_atom": 89, "magnetic_order": "none"}, "notes_on_the_results": {"notes": ["The free electrons' plasma energy is 7.01 eV (7.5 along a, 7.2 along b and 6.3 along c). The plasmon is given for light polarised along a, where the crystal conducts best. That polarisation's ε₁ first rises through zero at 2.72 eV, but with an ε₂ of 20 that is too damped to count as a plasmon. The lowest zero that is sharp, or has little loss, is the plasmon at 10.84 eV.", "Up to 8 eV, the mean ε₂ of the transitions between bands has local peaks of 24 at 3.8 eV and 4.3 at 7.8 eV. For light polarised along a, the ε₂ of the transitions between bands is already over 1 at 0.3 eV, the lowest energy that is looked at, so no onset is given. A clear window, in which it stays under 1 just above the plasmon, is looked for only where the plasmon lies under 5 eV.", "The absorption of a small sphere of it in water has no strong, clear peak between 0.5 and 5 eV, but rises to 28 μm² per μm³ by 5 eV. The sphere's plasmon needs ε₁ near −3.5 and a small ε₂.", "From 3.02 eV to 3.53 eV, ε₁ is negative for one polarisation and positive for another, and that is the widest of several such stretches. But to count as hyperbolic it has to be larger in size than ε₂ in both, and no such range is 0.05 eV wide. Within that stretch it comes nearest at 3.28 eV, where ε is −0.77 + 21i along a, 2.9 + 21i along b and 4.7 + 19i along c.", "The remaining notes are on the crystal's structure and ground state.", "The crystal lies 89 meV per atom above another structure of this formula, one from OQMD in space group I4/mmm."]}, "run_times": {"this_property": ["r²SCAN single point with independent-particle optics (3 atoms, 1,500 k-points, 52 bands, k·p interpolation between the k-points): 61 s on 4 vCPUs (Intel Xeon)."]}}